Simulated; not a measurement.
{"formula": "C8H14N4NiO8", "space_group": "C2/c", "property": "band gap", "method": {"name": "HSE06, without phonons or spin–orbit coupling", "program": "dft", "known_error": "In our tests on 44 magnetic insulators of 3d metals, HSE06 missed the measured gap, mostly an edge of absorption, by 0.7 eV on average, and was usually too wide."}, "notes": ["The least direct gap is taken within one spin.", "Excitations within a partly filled d shell can absorb light far below this gap.", "Coordinates of k are in the reciprocal axes of the conventional cell.", "The remaining notes are on the crystal's structure and ground state.", "r²SCAN+rVV10 can choose the wrong magnetic order, or give one to a crystal that really has none."], "caution": "The crystal's structure or ground state is in some doubt; see the notes after the results.", "structure": {"cell": {"a": 13.268, "b": 6.986, "c": 12.797, "beta": 109.07}, "sites": [["Ni", "4e", 0, 0.036, 0.25], ["C", "8f", 0.1473, 0.0265, 0.9759], ["C", "8f", 0.1607, 0.44, 0.5402], ["C", "8f", 0.1641, 0.4928, 0.939], ["C", "8f", 0.2462, 0.0894, 0.37], ["O", "8f", 0.0482, 0.2378, 0.1593], ["O", "8f", 0.0535, 0.1757, 0.6687], ["O", "8f", 0.0859, 0.4685, 0.8518], ["O", "8f", 0.2466, 0.1689, 0.2803], ["N", "8f", 0.1482, 0.0336, 0.3792], ["N", "8f", 0.2343, 0.0465, 0.0647], ["H", "8f", 0.0076, 0.2883, 0.6645], ["H", "8f", 0.0089, 0.3579, 0.1592], ["H", "8f", 0.0723, 0.0652, 0.9867], ["H", "8f", 0.0843, 0.4, 0.5463], ["H", "8f", 0.1233, 0.2565, 0.2043], ["H", "8f", 0.1271, 0.2243, 0.6999], ["H", "8f", 0.2283, 0.0861, 0.1398]], "relaxed_in": "r²SCAN+rVV10", "starting_structure": "a measured one from the Crystallography Open Database"}, "values": {"band_gap_eV": 4.68, "gap_type": "between opposite spins", "valence_top_at": "zone-boundary point k = (0.5, 0.5, 0)", "conduction_bottom_at": "zone-boundary point k = (1, 0, 0)", "least_direct_gap_eV": 4.73, "least_direct_gap_at": "zone-boundary point k = (1, 0, 0)"}, "ground_state": {"method": "r²SCAN+rVV10", "program": "dft", "energy_above_hull_meV_per_atom": 106, "band_gap_eV": 3.33, "magnetic_order": "ferromagnetic", "kind_of_order_is_decided_in_this_method": false}, "notes_on_the_results": {"notes": ["The valence top is in the majority spin, and the conduction bottom in the other.", "The remaining notes are on the crystal's structure and ground state.", "Its volume ends 6% smaller than in the measured structure from which it began. The calculation leaves out thermal and zero-point expansion.", "The magnetic order is undecided, since the lowest states are too close to rank with confidence.", "The gap depends on the order: in r²SCAN+rVV10 and on the same k-points, another state, with opposed spins and no net moment, has a gap that is 0.08 eV wider."]}, "run_times": {"this_property": ["HSE06 single point with band energies (70 atoms, 15 k-points, bands at 5 k-points, spin-polarised): 43 s on 16 vCPUs (AMD EPYC)."]}}